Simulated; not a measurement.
{"title": "On HfF₄(-111), one Hf atom takes 3 OCH₃ in exchange for the surface's halide", "sort": "ligand exchange", "process": "A model of a step in thermal atomic layer etching. Materials and reagents are varied systematically, so this pair needn't be a known or workable etch.", "surface": "HfF₄(-111). The reacting atom is one of the top Hf atoms, chosen for its low coordination. It starts with 6 F as neighbours, of which 2 F are terminal.", "notation": "Each energy is that of its equation's right side less the left, so it's negative where energy is released. What isn't in square brackets is a gas.", "series": [{"series": "On fluorides and fluorinated surfaces, a metal atom takes 3 OCH₃ in exchange for the surface's halide", "what_changes": "the surface", "here": "HfF₄(-111)"}, {"series": "On surfaces of HfF₄, a metal atom takes 3 OCH₃ in exchange for the surface's halide", "what_changes": "the face or the site", "here": "HfF₄(-111)"}, {"series": "On HfF₄(-111), one Hf atom takes 3 of an anionic ligand in exchange for the surface's halide", "what_changes": "the ligand", "here": "OCH₃"}, {"series": "On HfF₄(-111), one Hf atom takes one OCH₃ after another", "what_changes": "their number", "here": 3}], "method": {"slab": "The slab was cut from the crystal, at r²SCAN+rVV10's lattice, as a stoichiometric and nonpolar one whose ending the learned potential PET-MAD chose. Both its sides were relaxed in r²SCAN+rVV10 before its lowest atoms were held. For this record DFT relaxed all but the 69 held atoms of the slab's 195 (Hf₃₉F₁₅₆), in a periodic cell of 12.51 by 15.25 Å at 111° (1.78 nm²) that is 35 Å high.", "dft": "Plane-wave PAW DFT in our DFT code, with a cutoff of 570 eV (around which the plane waves fade out), the Γ point alone, Gaussian smearing of 0.02 eV and a dipole correction. Each gas is one molecule in a box, at the same cutoff. Structures were converged on r²SCAN+rVV10's own forces, to 0.03 eV/Å unless a doubt says otherwise, by our optimiser, in which a learned potential only chooses the next point. Each energy is then a single point with a search for lower electronic states, magnetic ones included. The values in HSE06-D3(BJ), rev-vdW-DF2, RPBE and ωB97M-V are such single points on r²SCAN+rVV10's structures, and not those methods' own minima or saddles. RPBE has no dispersion term, so can put a state that dispersion binds, as it does a large adsorbed molecule, far too high.", "search": "Each changed surface was searched with the potential PET-MAD-S 1.6, learned from r²SCAN without spin, with D3(BJ) added, in 432 to 480 relaxations from random starts, short hot dynamics, ligands placed anew and hops of anions. Only forms in which every ligand is whole and bonded to the reacting atom, and no other metal atom has moved by over 1.6 Å, were counted. Those counts include a deeper search, from new starts and with more moves of anions, for the surface with 2 OCH₃ on its Hf atom and 2 F fewer, the surface with 3 OCH₃ on its Hf atom and 3 F fewer and the surface without its Hf atom and 4 F. The vacancy was also searched without the limit on moves, which gained 0.1 eV at most. Molecules' shapes and spins were searched with the learned potential OrbMol-v2. DFT relaxed the lowest one or few of each, and its own lowest is given. A lower form may exist.", "crystal": "The bulk crystal is HfF₄ in the space group C2/c, relaxed in r²SCAN+rVV10, with a 3×3×4 mesh of k-points."}, "known_errors": ["This sort missed our check against the temperatures at which chlorosilanes and TiCl₄ begin to etch fluoride powders, which tests only an order. Over 17 cases, the energy of an atom's whole removal from one flat face in r²SCAN+rVV10 put 28 of 38 like pairs (74%) in the measured order, where the mark was 75% and chance gives 50%. Those cases rest on seven slabs, and no other ligand or sort of surface was tested.", "A search with twice the effort and another seed led DFT to a form of one of the changed surfaces over 0.1 eV lower in 11 of 46 repeated cases (by up to 1.33 eV). Those repeats were made without any deeper search. On halides, slabs with 1.5 to 2.1 times the atoms changed 12 cases' energies by 0.076 eV on average (2.1% of their mean size), and by at most 0.22. VASP, on the same structures and where it found the same total moments, changed 26 cases' energies by 0.035 eV on average (1.3% of their mean size), and by at most 0.18. A finer k-mesh changed 24 cases' energies by 0.007 eV on average (0.2% of their mean size), and by at most 0.08.", "With two or more ligands on the atom, one search alone can miss a far lower form. ", "Molecules and crystals passed our check of the changes between like cases, against measured or tabulated enthalpies, which include the vibrations that these energies lack. r²SCAN+rVV10's mean errors, with their shares of the enthalpies' mean size, were 0.17 eV (5%) for 19 sublimations of halides, 0.10 eV (9%) for 13 gaseous dimers and adducts, 0.31 eV (33%) for 9 gas reactions that each exchange two to four F for Cl (half of it from InF₃ alone) and 0.33 eV (35%) for 4 reactions that form gaseous acetylacetonates. In the first two groups its values mostly lie above the enthalpies. On r²SCAN+rVV10's structures the four shares were 4, 8, 50 and 52% in HSE06-D3(BJ); 11, 10, 39 and 46% in rev-vdW-DF2; 43, 42, 41 and 53% in RPBE; 4, 5, 35 and 24% in ωB97M-V.", "Energies are electronic ones, extrapolated to no smearing, with no zero-point, thermal or entropy terms and no spin–orbit coupling. They hold for this slab and coverage, and the slab's size wasn't varied for this case.", "These are differences between minima. No barrier was calculated, nor any decomposition of the ligands, and each gas is the one written molecule, though some would condense or form larger ones."], "values": [{"quantity": "energy to take up the last ligand from its acid", "definition": "[the surface with 2 OCH₃ on its Hf atom and 2 F fewer] + CH₃OH → [the surface with 3 OCH₃ on its Hf atom and 3 F fewer] + HF", "eV": {"r²SCAN+rVV10": 0.29, "HSE06-D3(BJ)": 0.23, "rev-vdW-DF2": 0.26, "RPBE": 0.45, "ωB97M-V": 0.27}, "agreement": "The 4 methods with dispersion agree on the sign, and span 0.06 eV, or 21% of r²SCAN+rVV10's value. RPBE, without dispersion, has the same sign as r²SCAN+rVV10."}, {"quantity": "energy for the atom to leave with its ligands", "definition": "[the surface with 3 OCH₃ on its Hf atom and 3 F fewer] → [the surface without its Hf atom and 4 F] + HfF(OCH₃)₃", "eV": {"r²SCAN+rVV10": 3.7, "HSE06-D3(BJ)": 3.52, "rev-vdW-DF2": 3.07, "RPBE": 1.3, "ωB97M-V": 3.65}, "agreement": "The 4 methods with dispersion agree on the sign, and span 0.63 eV, or 17% of r²SCAN+rVV10's value. RPBE, without dispersion, has the same sign as r²SCAN+rVV10."}, {"quantity": "energy for the atom to leave as its plain halide", "definition": "[the starting surface] → [the surface without its Hf atom and 4 F] + HfF₄", "eV": {"r²SCAN+rVV10": 2.96, "HSE06-D3(BJ)": 2.79, "rev-vdW-DF2": 2.35, "RPBE": 1.16, "ωB97M-V": 2.95}, "agreement": "The 4 methods with dispersion agree on the sign, and span 0.61 eV, or 21% of r²SCAN+rVV10's value. RPBE, without dispersion, has the same sign as r²SCAN+rVV10."}, {"quantity": "energy of the whole removal from this site", "definition": "[the starting surface] + 3 CH₃OH → [the surface without its Hf atom and 4 F] + HfF(OCH₃)₃ + 3 HF", "eV": {"r²SCAN+rVV10": 4.27, "HSE06-D3(BJ)": 3.97, "rev-vdW-DF2": 3.58, "RPBE": 2.64, "ωB97M-V": 4.18}, "agreement": "The 4 methods with dispersion agree on the sign, and span 0.69 eV, or 16% of r²SCAN+rVV10's value. RPBE, without dispersion, has the same sign as r²SCAN+rVV10."}, {"quantity": "energy of the whole removal from the bulk crystal", "definition": "[one Hf atom's share of the bulk crystal] + 3 CH₃OH → HfF(OCH₃)₃ + 3 HF", "eV": {"r²SCAN+rVV10": 4.04, "HSE06-D3(BJ)": 3.56, "rev-vdW-DF2": 3.21, "RPBE": 1.96, "ωB97M-V": 4.01}, "agreement": "The 4 methods with dispersion agree on the sign, and span 0.83 eV, or 21% of r²SCAN+rVV10's value. RPBE, without dispersion, has the same sign as r²SCAN+rVV10."}, {"quantity": "energy to take up the last ligand from another reagent", "definition": "[the surface with 2 OCH₃ on its Hf atom and 2 F fewer] + Si(CH₃)₃(OCH₃) → [the surface with 3 OCH₃ on its Hf atom and 3 F fewer] + SiF(CH₃)₃", "eV": {"r²SCAN+rVV10": -0.26, "HSE06-D3(BJ)": -0.28, "rev-vdW-DF2": -0.24, "RPBE": -0.17, "ωB97M-V": -0.24}, "agreement": "The 4 methods with dispersion agree on the sign, and span 0.04 eV, or 15% of r²SCAN+rVV10's value. RPBE, without dispersion, has the same sign as r²SCAN+rVV10."}, {"quantity": "energy of the whole removal from this site by that reagent", "definition": "[the starting surface] + 3 Si(CH₃)₃(OCH₃) → [the surface without its Hf atom and 4 F] + HfF(OCH₃)₃ + 3 SiF(CH₃)₃", "eV": {"r²SCAN+rVV10": 2.64, "HSE06-D3(BJ)": 2.45, "rev-vdW-DF2": 2.07, "RPBE": 0.79, "ωB97M-V": 2.64}, "agreement": "The 4 methods with dispersion agree on the sign, and span 0.57 eV, or 22% of r²SCAN+rVV10's value. RPBE, without dispersion, has the same sign as r²SCAN+rVV10."}], "notes": ["In the search for the surface with 2 OCH₃ on its Hf atom and 2 F fewer, the learned potential met a form 0.11 eV below its own lowest, in which a ligand was no longer bonded to the reacting atom, and which DFT didn't calculate. That form was passed over, so the state may be metastable."], "states": {"about": "All of these are r²SCAN+rVV10's, unless a key names another method. An atom's number is its place in the cell, and a bonded neighbour is any atom within about 1.3 times the sum of the covalent radii. A slab's gap and edges are those of the whole thin slab at its k-points, surface states and underside included, so they aren't the material's own. Where a molecule has no bound empty level, its LUMO is a state of its box. The dipole is the whole cell's, and is positive where its positive end is on top. Numbers differ from state to state. Positions are those of the reacting atom, its ligands and their bonded neighbours, or of the atoms around a vacancy, with the vacuum along +z.", "each": [{"state": "the starting surface", "formula": "Hf₃₉F₁₅₆", "bonded_neighbours_Å": {"Hf13": "F174 1.88, F175 1.88, F153 2.07, F76 2.08, F77 2.09, F82 2.13"}, "bonds_that_tie_it_to_the_surface_Å": {"Hf13": [2.07, 2.08, 2.09, 2.13]}, "bader_charges_e": {"Hf13": 2.89}, "gap_eV": {"r²SCAN+rVV10": 6.02, "HSE06-D3(BJ)": 7.61}, "band_edges_from_the_vacuum_eV": {"r²SCAN+rVV10": {"highest_filled": -10.51, "lowest_empty": -4.49}, "HSE06-D3(BJ)": {"highest_filled": -11.7, "lowest_empty": -4.09}}, "dipole_e_Å": -0.11, "positions_Å": "Hf13 6.33 10.29 19.48; F76 5.63 12.05 18.63; F77 7.32 10.35 17.64; F82 4.81 9.64 18.13; F153 6.89 8.31 19.21; F174 7.81 11.00 20.38; F175 5.08 10.06 20.86"}, {"state": "the surface with 2 OCH₃ on its Hf atom and 2 F fewer", "formula": "Hf₃₉C₂H₆O₂F₁₅₄", "other_starts_relaxed_by_dft_lie_higher_by_eV": [0.02, 0.02, 0.08], "bonded_neighbours_Å": {"Hf13": "O194 1.87, O199 2.13, F173 1.90, F77 2.11, F76 2.13, F82 2.14, C200 2.85"}, "bonds_that_tie_it_to_the_surface_Å": {"Hf13": [2.11, 2.13, 2.14]}, "ligands'_bonds_to_metal_atoms_Å": ["OCH₃: O194–Hf13 1.87", "OCH₃: O199–Hf13 2.13, O199–Hf36 2.16"], "rise_from_its_starting_place_Å": 0.0, "bader_charges_e": {"Hf13": 2.79, "O194": -1.21, "O199": -1.22, "sum over the ligands": -1.19}, "gap_eV": {"r²SCAN+rVV10": 4.07, "HSE06-D3(BJ)": 5.31}, "dipole_e_Å": 0.34}, {"state": "the surface with 3 OCH₃ on its Hf atom and 3 F fewer", "formula": "Hf₃₉C₃H₉O₃F₁₅₃", "other_starts_relaxed_by_dft_lie_higher_by_eV": [0.09, 0.09, 0.1], "bonded_neighbours_Å": {"Hf13": "O193 1.89, O203 1.89, O198 2.16, F77 2.12, F76 2.14, F172 2.15"}, "bonds_that_tie_it_to_the_surface_Å": {"Hf13": [2.12, 2.14, 2.15]}, "ligands'_bonds_to_metal_atoms_Å": ["OCH₃: O193–Hf13 1.89", "OCH₃: O198–Hf13 2.16, O198–Hf36 2.14", "OCH₃: O203–Hf13 1.89"], "rise_from_its_starting_place_Å": 0.02, "bader_charges_e": {"Hf13": 2.75, "O193": -1.22, "O198": -1.22, "O203": -1.23, "sum over the ligands": -1.8}, "gap_eV": {"r²SCAN+rVV10": 3.43, "HSE06-D3(BJ)": 4.65}, "band_edges_from_the_vacuum_eV": {"r²SCAN+rVV10": {"highest_filled": -7.15, "lowest_empty": -3.72}, "HSE06-D3(BJ)": {"highest_filled": -7.97, "lowest_empty": -3.31}}, "dipole_e_Å": 0.64, "positions_Å": "Hf13 6.35 10.25 19.49; Hf36 7.27 6.56 18.07; F76 5.60 12.00 18.51; F77 7.23 10.16 17.56; F172 4.78 9.60 18.17; O193 7.86 11.14 20.16; C194 8.97 11.97 20.42; H195 8.73 13.01 20.19; H196 9.25 11.91 21.47; H197 9.82 11.63 19.82; O198 7.00 8.18 19.44; C199 7.77 8.05 20.67; H200 7.38 8.76 21.42; H201 8.82 8.28 20.48; H202 7.65 7.04 21.07; O203 5.13 10.15 20.94; C204 4.04 10.00 21.80; H205 4.33 9.43 22.68; H206 3.69 10.98 22.13; H207 3.22 9.49 21.29"}, {"state": "CH₃OH", "formula": "CH₄O", "bonded_neighbours_Å": {"H1": "O2 0.96"}, "bader_charges_e": {"H1": 0.56, "O2": -1.11}}, {"state": "HF", "formula": "HF", "bonded_neighbours_Å": {"H1": "F2 0.92"}, "bader_charges_e": {"H1": 0.72, "F2": -0.72}}, {"state": "the surface without its Hf atom and 4 F", "formula": "Hf₃₈F₁₅₂", "other_starts_relaxed_by_dft_lie_higher_by_eV": [0.0, 0.03, 0.03, 0.12], "bonded_neighbours_Å": {"F170": "Hf32 2.03, Hf9 2.42", "F75": "Hf35 2.17, Hf11 2.18", "Hf9": "8 F at 1.87 to 2.57", "Hf35": "F174 1.87, F149 2.04, F161 2.04, F155 2.13, F139 2.15, F75 2.17, F152 2.21", "Hf32": "F170 2.03, F152 2.04, F79 2.04, F80 2.07, F73 2.10, F154 2.11, F142 2.14", "F149": "Hf35 2.04, Hf20 2.21", "Hf20": "8 F at 1.90 to 2.27"}, "gap_eV": {"r²SCAN+rVV10": 6.05, "HSE06-D3(BJ)": 7.62}, "dipole_e_Å": 0.03, "positions_Å": "Hf9 4.80 12.93 17.19; Hf20 10.87 8.55 17.15; Hf32 4.08 8.89 16.50; Hf35 7.25 6.85 17.81; F75 7.18 8.93 17.17; F149 9.14 7.55 18.10; F170 4.79 10.53 17.47"}, {"state": "HfF(OCH₃)₃", "formula": "HfC₃H₉O₃F", "bonded_neighbours_Å": {"Hf1": "O3 1.91, O8 1.91, O13 1.91, F2 1.92"}, "bader_charges_e": {"Hf1": 2.68, "F2": -0.73, "O3": -1.27, "O8": -1.27, "O13": -1.27}, "homo_lumo_gap_eV": {"r²SCAN+rVV10": 6.27, "HSE06-D3(BJ)": 6.81}, "positions_Å": "Hf1 8.13 7.56 8.86; F2 7.63 5.99 7.87; O3 7.52 9.10 7.91; C4 7.13 10.29 7.31; H5 6.63 10.09 6.36; H6 6.44 10.84 7.96; H7 8.00 10.93 7.12; O8 7.30 7.48 10.58; C9 6.76 7.52 11.86; H10 7.55 7.56 12.61; H11 6.14 6.64 12.04; H12 6.13 8.41 11.98; O13 10.03 7.59 9.04; C14 11.40 7.72 9.23; H15 11.77 8.64 8.78; H16 11.64 7.73 10.29; H17 11.93 6.88 8.76"}, {"state": "HfF₄", "formula": "HfF₄", "bonded_neighbours_Å": {"Hf1": "F5 1.89, F2 1.89, F4 1.89, F3 1.89"}, "bader_charges_e": {"Hf1": 2.78, "F5": -0.69}}, {"state": "Si(CH₃)₃(OCH₃)", "formula": "SiC₄H₁₂O", "bonded_neighbours_Å": {"Si1": "O14 1.65, C6 1.86, C10 1.87, C2 1.87"}, "bader_charges_e": {"Si1": 3.05, "C10": -0.73, "O14": -1.42}}, {"state": "SiF(CH₃)₃", "formula": "SiC₃H₉F", "bonded_neighbours_Å": {"Si1": "F2 1.61, C11 1.86, C3 1.86, C7 1.86"}, "bader_charges_e": {"Si1": 3.06, "F2": -0.88, "C11": -0.75}}]}, "run_times": ["r²SCAN+rVV10 relaxation in our DFT code, with the learned potential PET-MAD choosing the steps, 19 runs (190 to 207 atoms): 114 to 1,720 s each on 16 vCPUs (AMD EPYC, Intel Xeon).", "r²SCAN+rVV10 single point in our DFT code, with a search for lower electronic states, 19 runs (190 to 207 atoms): 252 to 898 s each on 16 vCPUs (AMD EPYC, Intel Xeon, Intel Xeon 6975P-C).", "search for low forms with the learned potential PET-MAD and D3(BJ), 10 runs (190 to 207 atoms): 3,165 to 8,924 s each on 16 vCPUs (AMD EPYC, Intel Xeon).", "rev-vdW-DF2 single point in our DFT code, with a search for lower electronic states, 5 runs (190 to 207 atoms): 109 to 340 s each on 16 vCPUs (AMD EPYC, AMD EPYC 9755, Intel Xeon).", "RPBE single point in our DFT code, with a search for lower electronic states, 5 runs (190 to 207 atoms): 140 to 273 s each on 16 vCPUs (Intel Xeon).", "HSE06-D3(BJ) single point in our DFT code, with a search for lower electronic states (195 atoms): 31 s on one H200.", "ωB97M-V single point in our DFT code, with a search for lower electronic states (195 atoms): 111 s on one H200.", "HSE06-D3(BJ) single point in our DFT code, with a search for lower electronic states, 4 runs (190 to 207 atoms): 33 to 42 s each on one H100.", "ωB97M-V single point in our DFT code, with a search for lower electronic states, 4 runs (190 to 207 atoms): 108 to 152 s each on one H100.", "search for a molecule's low forms with the learned potential OrbMol-v2, 6 runs (2 to 18 atoms): 9 to 47 s each on 8 vCPUs (AMD EPYC, Intel Xeon).", "r²SCAN+rVV10 relaxation of a molecule in our DFT code, with the learned potential OrbMol-v2 choosing the steps, 6 runs (2 to 18 atoms): 12 to 36 s each on 16 vCPUs (AMD EPYC).", "r²SCAN+rVV10 single point of a molecule in our DFT code, with a search for lower electronic states, 5 runs (2 to 18 atoms): 32 to 57 s each on 8 vCPUs (AMD EPYC).", "rev-vdW-DF2 single point of a molecule in our DFT code, with a search for lower electronic states, 5 runs (2 to 18 atoms): 18 to 36 s each on 8 vCPUs (AMD EPYC).", "RPBE single point of a molecule in our DFT code, with a search for lower electronic states, 5 runs (2 to 18 atoms): 9 to 18 s each on 8 vCPUs (AMD EPYC).", "HSE06-D3(BJ) single point of a molecule in our DFT code, with a search for lower electronic states, 3 runs (2 to 14 atoms): 19 to 38 s each on 8 vCPUs (AMD EPYC).", "ωB97M-V single point of a molecule in our DFT code, with a search for lower electronic states, 2 runs (2 to 6 atoms): 66 to 80 s each on 8 vCPUs (AMD EPYC).", "r²SCAN+rVV10 single point of a molecule in our DFT code, with a search for lower electronic states (17 atoms): 74 s on 16 vCPUs (AMD EPYC).", "rev-vdW-DF2 single point of a molecule in our DFT code, with a search for lower electronic states (17 atoms): 45 s on 16 vCPUs (AMD EPYC).", "RPBE single point of a molecule in our DFT code, with a search for lower electronic states (17 atoms): 26 s on 16 vCPUs (AMD EPYC).", "HSE06-D3(BJ) single point of a molecule in our DFT code, with a search for lower electronic states, 3 runs (5 to 18 atoms): 10 to 11 s each on one H200.", "ωB97M-V single point of a molecule in our DFT code, with a search for lower electronic states, 3 runs (14 to 18 atoms): 18 to 45 s each on one H200.", "ωB97M-V single point of a molecule in our DFT code, with a search for lower electronic states (5 atoms): 17 s on one H100.", "a run of our DFT code that needed more memory (14 atoms): 55 s on 8 vCPUs (AMD EPYC).", "r²SCAN+rVV10 single point of the bulk crystal in our DFT code, with a search for lower electronic states (30 atoms): 32 s on 16 vCPUs (AMD EPYC).", "rev-vdW-DF2 single point of the bulk crystal in our DFT code, with a search for lower electronic states (30 atoms): 13 s on 16 vCPUs (AMD EPYC).", "RPBE single point of the bulk crystal in our DFT code, with a search for lower electronic states (30 atoms): 12 s on 16 vCPUs (AMD EPYC).", "HSE06-D3(BJ) single point of the bulk crystal in our DFT code, with a search for lower electronic states (30 atoms): 26 s on one H200.", "ωB97M-V single point of the bulk crystal in our DFT code, with a search for lower electronic states (30 atoms): 43 s on one H200."]}